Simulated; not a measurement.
{"formula": "Nb3C2", "space_group": "R-3c", "property": "Bader charges", "method": {"name": "r²SCAN, with Bader's analysis of the density", "program": "our DFT code", "known_error": "In our tests on over 100 crystals, our DFT code's and VASP's mean charges of an element differed by 0.01 e in the median, and by about 0.3 e at most, in perchlorates, where our DFT code's match a calculation with all the electrons."}, "notes": ["A Bader charge is not an oxidation state: in a salt it's usually smaller, and in an alloy it also counts how the atoms share the space.", "Our own script averages the atoms' charges, and gives any maximum of the density on a bond between two like atoms of a non-metal or metalloid to those atoms.", "Electrons between the atoms, as in an electride, count as an atom's unless the density has a maximum there."], "caution": "The crystal's structure or ground state is in some doubt; see the notes after the results.", "structure": {"cell": {"a": 5.474, "c": 15.044}, "sites": [["Nb", "18e", 0.3245, 0, 0.25], ["C", "12c", 0, 0, 0.159]], "relaxed_in": "r²SCAN", "starting_structure": "a calculated one from the Alexandria database"}, "values": {"mean_charges_e": {"Nb": 1.27, "C": -1.91}, "mean_basin_volumes_Å3": {"Nb": 14.0, "C": 11.5}}, "ground_state": {"method": "r²SCAN", "program": "our DFT code", "energy_above_hull_meV_per_atom": 41, "magnetic_order": "none"}, "notes_on_the_results": {"notes": ["The remaining notes are on the crystal's structure and ground state.", "Another structure of this formula, one from Alexandria in space group Fddd, lies 20 meV per atom below the crystal."]}, "run_times": {"this_property": ["Our DFT code, r²SCAN single point with Bader charges (10 atoms, 9×9×9 k-mesh): 25 s on 4 vCPUs (AMD EPYC)."]}}